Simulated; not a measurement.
{"formula": "Cu2ZnSiS4", "space_group": "Pmn2_1", "property": "large polarons", "method": {"name": "r²SCAN, by Fröhlich's model and Feynman's solution of it, from the band masses, the Born charges and the vibrations at Γ", "program": "dft", "known_error": "In our tests on six simple semiconductors and halides, the electrons' coupling lay within 20% of the value that follows from measurements in five (listed by Devreese, arXiv:cond-mat/0004497) and was half of it in CuCl (whose measured phonon we took from memory), and holes, edges of d or f bands and compounds of Pb, Bi or Po weren't tested."}, "notes": ["Masses are in electron masses, at the polar phonons' energy from each band edge, and α is the Fröhlich coupling. The model leaves out short-range forces, which can trap a carrier whatever its α.", "The remaining notes are on the crystal's structure and ground state.", "r²SCAN puts Cu's and Ag's filled d levels too high, so such a compound's gap is typically 0.6 to 1.1 eV too narrow, and can close."], "structure": {"cell": {"a": 7.311, "b": 6.411, "c": 6.116}, "sites": [["Cu", "4b", 0.248, 0.1718, 0], ["Zn", "2a", 0, 0.3482, 0.4907], ["Si", "2a", 0, 0.6703, 0.9897], ["S", "2a", 0, 0.3554, 0.8739], ["S", "2a", 0, 0.6803, 0.3405], ["S", "4b", 0.2371, 0.8341, 0.8712]], "relaxed_in": "r²SCAN", "starting_structure": "a measured one from the Crystallography Open Database"}, "values": {"electron_frohlich_coupling": 0.346, "electron_polaron_binding_meV": 14, "electron_polaron_mass_m_e": 0.28, "hole_frohlich_coupling": 0.695, "hole_polaron_binding_meV": 29, "hole_polaron_mass_m_e": 1.1, "mean_longitudinal_polar_phonon_meV": 40}, "ground_state": {"method": "r²SCAN", "program": "dft", "energy_above_hull_meV_per_atom": 0, "magnetic_order": "none"}, "notes_on_the_results": {"notes": ["ε∞ is 6.70 and ε₀ is 8.80, and 1/ε∞ − 1/ε₀, as a mean over directions, is 0.0355. The longitudinal polar modes that screen most lie between 23 and 66 meV.", "Electrons, at Γ: the conductivity mass is 0.26, and α uses ⟨√m⟩² = 0.26. Summed over the polar modes, α is 0.35, and with a mean phonon of 40 meV the length √(ħ/2mω) is 19.0 Å. The polaron is bound by 13.9 meV, and its mass is 0.28.", "Holes, at Γ: the conductivity mass is 0.94, and α uses ⟨√m⟩² = 1.2. Summed over the polar modes, α is 0.70, and with a mean phonon of 41 meV the length √(ħ/2mω) is 9.0 Å. The polaron is bound by 28.6 meV, and its mass is 1.1. With the band's anisotropy, the coupling is taken to add to the polaron's mass as α = 1.01 would in a round band. By direction and band, the masses run from about 0.38 to 2.7 or more, so one mass stands for them only roughly."]}, "run_times": {"this_property": ["r²SCAN DFPT Γ-point phonons, permittivity and Born charges with their ground state (16 atoms, 54 k-points, 360-point k-mesh for the field's response in a reduced basis): 7.2 min on 16 vCPUs (AMD EPYC).", "r²SCAN single point with band energies (16 atoms, 36 k-points, bands at 56 k-points): 9 s on 16 vCPUs (AMD EPYC).", "r²SCAN single point with band energies (16 atoms, 36 k-points, bands at 7 k-points): 19 s on 4 vCPUs (AMD EPYC).", "Together these used 2.0 vCPU-hours."]}}